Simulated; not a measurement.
{"property": "energy of a planar fault in a random alloy", "host": "Cu", "host_structure": "fcc", "alloy": "Cu(1−x)Au(x) at x = 0.25", "fault": "intrinsic stacking fault on (1 1 1)", "series": ["The intrinsic stacking fault on (1 1 1) in fcc Cu(1−x)Au(x)"], "definition": "The energy is the excess over the same cell before it slips, for each unit of area. It's the mean over six planes, each slipped in turn, with no atoms changing places, and so with no segregation. The alloy is taken as random, in the host's structure, and needn't be stable so.", "method": "r²SCAN, with plane waves and PAW, in a leaning periodic cell of 72 atoms with no vacuum, and one fault in its 13 Å. The cell is a special quasirandom one of our own making, with as many guests in each plane, annealed so that their pairs, and the changes in those on slipping, are near a random alloy's. Its volume and atoms were relaxed. After each slip the atoms and the cell's height relaxed again. The plane waves faded out smoothly about a cutoff of 450 eV, with Gaussian smearing of 0.2 eV, and energies are taken to zero width. It was relaxed on 3×3×2 k-points, and its energy is on 6×6×4. The DFT code's search for lower electronic states ran on each final structure, on the coarser mesh, and included magnetic ones. PBEsol and RPBE repeated every slip as single points on r²SCAN's structures, at 360 and 360 eV. The structures were scaled by 0.997 for PBEsol and 1.027 for RPBE, which brings the pure host to that functional's own volume. There is no spin–orbit coupling, and no vibration or temperature. r²SCAN took 3 such cells, from different seeds, and the energy is their mean. The other methods took the first alone, and add r²SCAN's change from that to the mean. The details below are the first's.", "known_errors": "The changes from the pure host missed their check against six measured alloys, of Cu, Ag, Ni and Ge. All fell, as measured, but five fell too far, and the median error was 91% (19 mJ/m²). In Cu that can take the energy below zero, where the measured ones stay positive. The one semiconductor was GeSi, whose measured change is within its own error. Real alloys needn't be random. Denser k-meshes moved three metallic alloys' energies by about 2 mJ/m² or less, which is up to a third of a small one. Six pure metals in this short cell were within 3 mJ/m² of their own records, which is 16% for Ag. Dilute cells from different seeds can be alike, and then understate the error. ", "fault_energy_mJ_per_m2": {"r2SCAN": 44.4, "PBEsol": 44.0, "RPBE": 36.9}, "agreement": "The methods agree on the sign. They span 7.5, or 18% of their mean size.", "by_cell_r2SCAN_mJ_per_m2": [42.1, 44.8, 46.2], "by_slip_mJ_per_m2": {"r2SCAN": [39.6, 65.0, 42.4, -1.5, 33.7, 73.5], "PBEsol": [38.5, 62.4, 42.0, -1.5, 34.6, 74.5], "RPBE": [32.6, 51.9, 35.4, 1.1, 27.4, 59.5]}, "standard_deviation_of_single_slips_r2SCAN_mJ_per_m2": 26.4, "at_the_fault_r2SCAN": {"on_the_coarser_mesh_mJ_per_m2": 80.1, "expansion_along_the_normal_ang": 0.02, "bonds_across_a_plane": {"Au–Au": {"count": 2.3, "mean_ang": 2.808}, "Au–Cu": {"count": 13.3, "mean_ang": 2.667}, "Cu–Cu": {"count": 20.3, "mean_ang": 2.64}}}, "before_the_slip_r2SCAN": {"a_ang": 3.744, "a_over_the_host's": 1.047, "bonds_in_the_cell": {"Au–Au": {"count": 26.0, "mean_ang": 2.793}, "Au–Cu": {"count": 164.0, "mean_ang": 2.675}, "Cu–Cu": {"count": 242.0, "mean_ang": 2.617}}, "mean_bader_charges_e": {"Au": -0.42, "Cu": 0.14}, "cell_ang": [[7.941, -4.585, 0.0], [0.0, 9.17, 0.0], [0.0, 0.0, 12.968]], "atoms_ang": ["Au 1.224 0.762 1.167", "Au 2.733 3.104 1.085", "Cu 4.060 0.819 1.043", "Cu 5.366 3.095 1.028", "Cu 6.651 0.821 0.982", "Cu -0.086 7.673 1.023", "Cu 1.383 5.310 1.035", "Cu 2.569 -1.617 1.111", "Cu 4.036 5.338 1.137", "Au 5.402 -1.518 1.070", "Cu 6.570 -3.880 1.097", "Cu 0.044 3.123 1.127", "Cu 2.594 1.598 3.334", "Cu 3.995 3.903 3.306", "Au 5.256 1.636 3.244", "Cu 6.623 3.916 3.251", "Au 0.066 6.133 3.076", "Cu 1.228 -0.662 3.294", "Cu 2.703 6.019 3.187", "Au 3.844 -0.759 3.222", "Cu 5.359 -3.119 3.243", "Cu 6.626 -0.824 3.241", "Cu -0.029 1.577 3.312", "Cu 1.377 3.777 3.251", "Cu -0.038 0.071 5.387", "Cu 1.383 2.235 5.390", "Cu 2.628 0.085 5.415", "Cu 3.947 2.328 5.443", "Cu 5.223 0.026 5.404", "Cu 6.558 2.371 5.414", "Au -0.009 4.493 5.353", "Au 1.341 6.940 5.390", "Cu 2.695 4.505 5.398", "Au 4.082 -2.388 5.452", "Cu 5.324 4.509 5.410", "Cu 6.657 -2.388 5.380", "Cu 1.388 0.708 7.495", "Cu 2.704 3.135 7.492", "Cu 3.879 0.820 7.453", "Cu 5.193 3.123 7.584", "Au 6.464 0.787 7.583", "Au -0.050 7.744 7.642", "Cu 1.381 5.337 7.599", "Cu 2.644 -1.544 7.546", "Cu 3.952 5.314 7.614", "Cu 5.323 -1.610 7.557", "Cu 6.498 -3.842 7.550", "Au 0.083 2.899 7.616", "Au 2.586 1.691 9.646", "Cu 4.003 3.903 9.729", "Cu 5.283 1.638 9.778", "Cu 6.557 3.813 9.790", "Cu -0.033 6.123 9.729", "Cu 1.280 -0.756 9.742", "Cu 2.629 6.076 9.641", "Au 3.956 -0.770 9.587", "Cu 5.329 -3.160 9.668", "Au 6.692 -0.818 9.898", "Cu -0.061 1.382 9.780", "Cu 1.369 3.959 9.760", "Cu -0.076 -0.025 11.869", "Cu 1.258 2.350 11.869", "Au 2.671 0.065 11.931", "Cu 4.047 2.358 11.860", "Cu 5.345 0.106 11.914", "Cu 6.561 2.296 11.870", "Cu 0.016 4.518 11.995", "Au 1.227 6.799 11.866", "Cu 2.654 4.497 11.822", "Au 4.040 -2.458 11.843", "Cu 5.352 4.497 11.891", "Cu 6.711 -2.419 11.944"]}, "run_times": ["r²SCAN relaxation of the perfect crystal, in the DFT code (1 atoms): 12 s on 8 vCPUs (AMD EPYC).", "r²SCAN relaxation and single point of the perfect alloy, in the DFT code, 3 runs (72 atoms): 703 to 918 s each on 16 vCPUs (AMD EPYC).", "r²SCAN relaxation and single point of the alloy, slipped on one plane, in the DFT code, 18 runs (72 atoms): 519 to 1,026 s each on 16 vCPUs (AMD EPYC).", "PBEsol search for the perfect crystal's volume, in the DFT code (1 atoms): 4 s on 8 vCPUs (AMD EPYC).", "PBEsol single points on r²SCAN's structures, in the DFT code, 7 runs (72 atoms): 183 to 194 s each on 16 vCPUs (AMD EPYC).", "RPBE search for the perfect crystal's volume, in the DFT code (1 atoms): 6 s on 8 vCPUs (AMD EPYC).", "RPBE single points on r²SCAN's structures, in the DFT code, 7 runs (72 atoms): 181 to 243 s each on 16 vCPUs (AMD EPYC)."]}